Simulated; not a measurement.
{"formula": "ScHfGa4", "space_group": "Immm", "property": "Bader charges", "method": {"name": "r²SCAN, with Bader's analysis of the density", "program": "our DFT code", "known_error": "In our tests on over 100 crystals, our DFT code's and VASP's mean charges of an element differed by 0.01 e in the median, and by about 0.3 e at most, in perchlorates, where our DFT code's match a calculation with all the electrons."}, "notes": ["A Bader charge is not an oxidation state: in a salt it's usually smaller, and in an alloy it also counts how the atoms share the space.", "Our own script averages the atoms' charges, and gives any maximum of the density on a bond between two like atoms of a non-metal or metalloid to those atoms.", "Electrons between the atoms, as in an electride, count as an atom's unless the density has a maximum there.", "The values leave out spin–orbit coupling."], "structure": {"cell": {"a": 4.257, "b": 6.544, "c": 7.388}, "sites": [["Sc", "2a", 0, 0, 0], ["Hf", "2d", 0.5, 0, 0.5], ["Ga", "8l", 0, 0.2535, 0.3337]], "relaxed_in": "r²SCAN", "starting_structure": "a calculated one from the Alexandria database"}, "values": {"mean_charges_e": {"Sc": 1.41, "Hf": 1.27, "Ga": -0.67}, "mean_basin_volumes_Å3": {"Sc": 11.6, "Hf": 16.1, "Ga": 18.8}}, "ground_state": {"method": "r²SCAN", "program": "our DFT code", "energy_above_hull_meV_per_atom": 66, "magnetic_order": "none"}, "run_times": {"this_property": ["Our DFT code, r²SCAN single point with Bader charges (6 atoms, 864 k-points): 28 s on 4 vCPUs (AMD EPYC)."]}}